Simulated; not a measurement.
{"formula": "GaV2S4", "space_group": "Imm2", "property": "relaxed structure and formation energy", "method": {"name": "r²SCAN", "program": "dft", "known_error": "On magnetic metals in our tests, it missed measured formation enthalpies by 0.08 eV per atom and volumes by 2% on average. Its competing phases and elements may have used any of our builds. Put on one zero, their energies agreed within 0.13 meV per atom in nine of ten, but about one magnetic run in fifty ended in another state."}, "notes": ["A learned potential took the relaxation's first steps, and DFT finished it. No distortion of lower symmetry was looked for, except any that an order of spins or orbitals brings, so the crystal may be unstable against one.", "The hull is built from a list of measured and predicted phases of these elements, in the same method. Most of those were relaxed by a learned potential and then loosely by DFT, which in a few left the potential's cell as it was.", "In our tests the cohesive energies of 22 transition metals missed by 0.4 eV per atom on average, and a compound carries its elements' errors in proportion.", "A label such as S1 counts that element's sites, in the structure's order.", "The formation energy is relative to α-Ga, bcc V and orthorhombic S₈.", "Our list of phases has no other structure of this formula, so none was compared.", "r²SCAN can give a metal moments that are too large, or that the real one lacks, and can choose the wrong order."], "caution": "Some of these results are doubtful; see the notes after them.", "structure": {"cell": {"a": 3.221, "b": 14.746, "c": 5.581}, "sites": [["Ga", "2a", 0, 0, 0], ["V", "4d", 0, 0.2506, 0.0258], ["S", "4d", 0, 0.1507, 0.6936], ["S", "4d", 0, 0.3488, 0.6925]], "relaxed_in": "r²SCAN", "before_relaxation": {"source": "a guess, made by putting other elements into a structure that a learned potential had relaxed, and scaling its cell", "space_group": "Imm2", "cell": {"a": 3.176, "b": 15.31, "c": 5.472}, "sites": [["Ga", "2a", 0, 0, 0], ["V", "4d", 0, 0.25, 0.0349], ["S", "4d", 0, 0.1564, 0.7008], ["S", "4d", 0, 0.3438, 0.7019]]}}, "values": {"formation_energy_eV_per_atom": -0.897, "energy_above_hull_meV_per_atom": 239, "cohesive_energy_eV_per_atom": 4.33, "band_gap_eV": 0.0, "states_at_fermi_level_per_eV_per_atom": 0.2, "unenhanced_sommerfeld_coefficient_mJ_per_K2_per_mol_of_atoms": 0.47, "density_g_per_cm3": 3.76, "volume_Å3_per_atom": 18.94, "magnetic_order": "antiferromagnetic", "kind_of_order_is_decided_in_this_method": true, "net_moment_μB_per_formula_unit": 0.0, "dimensions_of_bonding": 3, "is_polar": true, "nearest_neighbours_Å": {"V–S": 2.36, "Ga–S": 2.8}, "neighbours": {"Ga": "6 S (2 at 2.80 and 4 at 2.95 Å) and 2 Ga at 3.22 Å [distorted GaS₆ trigonal prism]", "V": "6 S (3 at 2.36 and 3 at 2.37 Å) and 6 V at 3.22 Å [VS₆ trigonal prism]", "S1": "3 V (2 at 2.36 and 1 at 2.37 Å) and 1 Ga at 2.80 Å", "S2": "3 V (1 at 2.36 and 2 at 2.37 Å) and 2 Ga at 2.95 Å"}, "shortest_distances_of_other_pairs_Å": {"Ga–V": 3.7}, "lowest_mixture_of_other_formulas": [{"formula": "V3S4", "space_group": "C2/m", "share_of_atoms": 0.667, "formation_energy_eV_per_atom": -1.304, "structure_is_from": "the Materials Project"}, {"formula": "Ga2S3", "space_group": "Cc", "share_of_atoms": 0.238, "formation_energy_eV_per_atom": -0.813, "structure_is_from": "the Materials Project"}, {"formula": "GaS", "space_group": "P6_3/mmc", "share_of_atoms": 0.095, "formation_energy_eV_per_atom": -0.777, "structure_is_from": "the Materials Project"}], "energy_above_that_mixture_meV_per_atom": 239}, "notes_on_the_results": {"notes": ["The states at the Fermi level are averaged over about 0.1 eV. Its bands overlap so little that this average may be what gives it most of them, so they and the Sommerfeld coefficient are only rough.", "Through its 6 S, Ga shares faces with 2 V, edges with 2 Ga, and corners with 12 V. Through its 6 S, V shares a face with 1 Ga, edges with 6 V, and corners with 6 Ga.", "In its magnetic order, a distortion shifts atoms by up to 0.03 Å, which is averaged out in the structure that is given. Before that averaging, half of V has 6 S (1 at 2.34, 1 at 2.36 and 4 at 2.37 Å) and half has 6 S (2 at 2.36, 3 at 2.37 and 1 at 2.38 Å).", "It has no gap, as the valence and conduction bands overlap, by at least 0.13 eV.", "Its bands, in r²SCAN, touch or overlap only slightly, and that functional can close a real gap."]}, "run_times": {"relaxation_and_ground_state": ["The learned potential PET-OMat, first guess at the structure, which DFT may not use (7 atoms): 12 s on 4 vCPUs (AMD EPYC).", "r²SCAN single point, 6 runs (7 atoms): from 10 s (432 k-points, light settings) to 19 s (384 k-points, spin-polarised, light settings) on 4 vCPUs (AMD EPYC), summing to 92 s.", "r²SCAN single point, 12 runs (spin-polarised, light settings): from 10 s (14 atoms, 200 k-points) to 17 s (14 atoms, 240 k-points) on 16 vCPUs (AMD EPYC), summing to 2.5 min.", "r²SCAN relaxation, 11 runs (spin-polarised): from 17 s (7 atoms, 320 k-points, 7 steps) to 2.2 min (7 atoms, 320 k-points, 12 steps) on 16 vCPUs (AMD EPYC), summing to 8.6 min.", "r²SCAN single point (14 atoms, 240 k-points, spin-polarised, light settings): 1.9 min on 16 vCPUs (AMD EPYC).", "r²SCAN single point (7 atoms, 64 k-points, spin-polarised): 1.8 min on 4 vCPUs (AMD EPYC).", "r²SCAN single point with band energies, 3 runs (14 atoms, 450 k-points, spin-polarised): from 28 s (bands at 15 k-points) to 59 s (bands at 236 k-points) on 16 vCPUs (AMD EPYC), summing to 1.9 min.", "Together these used 4.2 vCPU-hours."]}}